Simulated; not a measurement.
{"formula": "Mo2C", "space_group": "Pbcn", "property": "relaxed structure and ground state", "method": {"name": "PBEsol", "program": "dft", "in_general": "The crystal is relaxed with density functional theory in a plane-wave PAW code, using PBEsol, a GGA functional, with spin. DFT starts from a learned potential's guess (PET-MAD or PET-OMat) where that lies near the starting structure, and from the starting structure too where the guess goes far. A few collinear magnetic orders are tried wherever a moment survives, and the relaxation keeps the starting symmetry unless such an order lowers it. All this is at 0 K, for perfectly ordered crystals, without zero-point energy, spin–orbit coupling, a Hubbard U or long-range dispersion forces."}, "structure": {"cell": {"a": 4.705, "b": 6.009, "c": 5.177}, "sites": [["Mo", "8d", 0.246, 0.1225, 0.0799], ["C", "4c", 0, 0.3771, 0.25]], "relaxed_in": "PBEsol", "starting_structure": "a calculated one from the Materials Project", "before_relaxation": {"space_group": "Pbcn", "cell": {"a": 4.729, "b": 6.053, "c": 5.21}, "sites": [["Mo", "8d", 0.2455, 0.122, 0.0795], ["C", "4c", 0, 0.3775, 0.25]]}}, "values": {"volume_Å3_per_atom": 12.2, "density_g_per_cm3": 9.25, "formation_energy_eV_per_atom": -0.195, "band_gap_eV": 0.0, "magnetic_order": "none"}, "notes_on_the_results": {"notes": ["Relaxed Mo₂C: space group Pbcn, 12 atoms in the primitive cell, 12.20 Å³ per atom, 9.25 g/cm³", "Neighbours: Mo has 3 C (1 at 2.08, 1 at 2.09 and 1 at 2.11 Å) and 12 Mo at 2.87 to 3.01 Å. C has 6 Mo (2 at 2.08, 2 at 2.09 and 2 at 2.11 Å) [CMo₆ octahedron].", "Formation energy: −0.195 eV per atom, from bcc Mo (space group Im-3m) and graphite (space group P6_3/mmc).", "Magnetism: no moments. No lower state came from starting with parallel spins.", "Band gap (PBEsol): none, so it is a metal. The density of states at the Fermi level, averaged over about 0.1 eV, is 0.53 per eV per atom."]}, "run_times": {"this_calculation": ["PBEsol single point, 5 runs (12 atoms): from 6 s (240 k-points, light settings) to 11 s (588 k-points) on 4 vCPUs (AMD EPYC), summing to 42 s.", "PBEsol relaxation, 2 runs (12 atoms): 8 s (588 k-points, 4 steps) and 21 s (252 k-points, 6 steps) on 16 vCPUs.", "PBEsol single point with band energies (12 atoms, 300 k-points, bands at 270 k-points): 8 s on 16 vCPUs (AMD EPYC).", "Together these used 13 vCPU-minutes."]}}